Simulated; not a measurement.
{"formula": "Ti2MnCo", "space_group": "Fm-3m", "property": "magnetocrystalline anisotropy and orbital moments", "method": {"name": "r²SCAN with spin–orbit coupling, in the projected form, by second variation, summed by tetrahedra", "program": "dft", "known_error": "On 20 ferromagnetic metals in our tests, given their measured structures and orders, it had the measured easy direction for 16 and the anisotropy constant within a factor of two for 10, but another order can reverse its sign. r²SCAN has no unique form for spins that can tilt. On 60 random magnets with small cells, in the DFT code but with smearing, older PAW data and coarser k-meshes, the spin–orbit part in its multicollinear form, which we trust less, differed from the projected form's by a median of 21%, and had the other sign for 6. In the projected form, second variation came within 10% of self-consistent runs for 56 of the 58 of those that had both."}, "notes": ["The anisotropy is for 0 K, and includes the dipolar energy. We haven't tested the orbital moments against measurements.", "The remaining notes are on the crystal's structure and ground state.", "r²SCAN puts the magnetic metals Cr, Fe and Co too low in energy beside many of their compounds, so one that has been made can seem unstable, most of all where that element is among its competing phases.", "r²SCAN can give a metal moments that are too large, or that the real one lacks, and can choose the wrong order."], "values": {"anisotropy_constant_MJ_per_m3": 0.015, "anisotropy_energy_meV_per_magnetic_atom": 0.0047, "easy_axis": "c", "direction_is_clear_of_the_k_point_error": true, "orbital_moments_μB": {"spins along c": {"Mn": -0.002, "Co": 0.031}, "spins along a": {"Mn": 0.001, "Co": 0.029}}}, "structure": {"cell": {"a": 5.908}, "sites": [["Ti", "8c", 0.25, 0.25, 0.25], ["Mn", "4a", 0, 0, 0], ["Co", "4b", 0.5, 0.5, 0.5]], "relaxed_in": "r²SCAN", "starting_structure": "a calculated one from the Open Quantum Materials Database"}, "ground_state": {"method": "r²SCAN", "program": "dft", "energy_above_hull_meV_per_atom": 19, "magnetic_order": "antiferromagnetic"}, "notes_on_the_results": {"notes": ["In the calculated order, spins are opposed in 2/3 of the Co–Co pairs at 4.18 Å and in none at 5.91 Å. The real crystal's pattern can be another.", "Spin–orbit coupling is added to the collinear state by second variation. In r²SCAN the spin moments within atomic spheres are Mn ±0.23, Co ±0.88 μB.", "The easy axis is c. Spins at right angles to it, along a, cost 0.0047 meV per magnetic atom more, so K = 0.0146 MJ/m³, to within about 0.0011 from the k-points and how they are summed. The order has less symmetry than the crystal, and this is for the domain whose spins are reversed by the shortest step along [011] and kept by that along [110].", "In meV per magnetic atom, the energy along a less that along c is made of +0.0083 from spin–orbit coupling in second variation with smearing, +0.0007 from removing the smearing and −0.0043 from the dipolar fields between the atoms (without a sample's shape). Half the change in each element's spin–orbit energy is Ti +0.0062, Mn −0.0110, Co +0.0128. That splits what two elements cause together equally between them, and would add up to the first part if second order were exact.", "Orbital moments are means over a site's atoms, projected on orthogonalised (Löwdin) atomic orbitals, in second variation, and positive where parallel to the atom's spin.", "The dipolar part is summed over the spin density of the run without spin–orbit coupling. It leaves out each atom's field on itself, taking an atom to be all the points that lie nearest to it. With touching spheres as the atoms, it would be −0.0040 meV per magnetic atom, in place of −0.0043.", "In its projected form, r²SCAN sees the spin density only along the direction that is being tested, so a tilt of the spins away from that direction has no exchange field.", "The finest k-mesh has 4,536 points. The directions' energies are summed on it by tetrahedra, which have no smearing but converge more slowly with the k-mesh. The density, the spin and orbital moments and the elements' shares have a Gaussian smearing of 0.1 eV. The PAW data and the cutoff, of 561 eV, are the defaults of the DFT code.", "The remaining notes are on the crystal's structure and ground state.", "The crystal lies 19 meV per atom above another structure of this formula, one from OQMD in space group P4/mmm."]}, "run_times": {"this_property": ["r²SCAN single point (8 atoms, 567 k-points, spin-polarised): 14 s on 4 vCPUs (Intel Xeon).", "NumPy and SciPy, dipolar sum over the spin density: 2 s on 4 vCPUs (Intel Xeon).", "r²SCAN single point with force-theorem magnetic anisotropy, continued from the converged state (8 atoms, 567 k-points, 4,536-point k-mesh for the non-self-consistent bands, spin-polarised): 2.8 min on 4 vCPUs (Intel Xeon).", "Together these used 12 vCPU-minutes."]}}